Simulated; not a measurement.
{"formula": "KAg2NpBr8", "space_group": "P-1", "property": "relaxed structure and formation energy", "method": {"name": "r²SCAN+U (U = 1 eV on Np)", "program": "dft", "known_error": "On 18 oxides and halides of Np and Pu in our tests, each left out of the fit of its elements' energies, it missed measured formation enthalpies by 0.04 eV per atom on average, but, partly against estimated enthalpies, it put some halides 0.05 to 0.27 too low."}, "notes": ["A learned potential took the relaxation's first steps, and DFT finished it. No distortion of lower symmetry was looked for, except any that an order of spins or orbitals brings, so the crystal may be unstable against one.", "The values with spin–orbit coupling rest on a further run, with no atom moved and the spins started along c. All the others leave it out.", "The hull is built from a list of measured and predicted phases of these elements, in the same method. Most of those were relaxed by a learned potential and then loosely by DFT, which in a few left the potential's cell as it was.", "The energies of the metals with a U, and of O₂, F₂ and Cl₂, each have a shift that is fitted to measured formation enthalpies.", "In our tests on halides, partly against estimated enthalpies, the method favoured trivalent Np too much, by up to 0.25 eV per atom, which bears on the energy above the hull.", "A label such as Br1 counts that element's sites, in the structure's order.", "The formation energy is relative to bcc K, fcc Ag, Np's fitted energy and solid Br₂.", "Our list of phases has no other structure of this formula, so none was compared.", "The moments on neptunium are the spins alone, without the orbital moment, which opposes the spin and is usually as large or larger. The real moments on neptunium, and their order, may be quite different, or they may vanish.", "Neptunium has no stable isotope, so this crystal is radioactive.", "The formation energy isn't corrected for spin–orbit coupling.", "r²SCAN+U can choose the wrong magnetic order, or give one to a crystal that really has none."], "caution": "Some of these results are doubtful; see the notes after them.", "structure": {"cell": {"a": 6.8, "b": 7.057, "c": 11.125, "alpha": 127.25, "beta": 86.18, "gamma": 103.42}, "sites": [["K", "1a", 0, 0, 0], ["Ag", "2i", 0.4403, 0.29, 0.7995], ["Np", "1b", 0, 0, 0.5], ["Br", "2i", 0.1066, 0.6191, 0.2268], ["Br", "2i", 0.1272, 0.8481, 0.6548], ["Br", "2i", 0.3866, 0.294, 0.562], ["Br", "2i", 0.5091, 0.2217, -0.0022]], "relaxed_in": "r²SCAN+U (U = 1 eV on Np)", "before_relaxation": {"source": "a calculated one from the Alexandria database", "space_group": "P-1", "cell": {"a": 6.802, "b": 7.469, "c": 9.675, "alpha": 111.43, "beta": 91.4, "gamma": 100.31}, "sites": [["K", "1a", 0, 0, 0], ["Ag", "2i", 0.4943, 0.3417, 0.8189], ["Np", "1b", 0, 0, 0.5], ["Br", "2i", 0.1032, 0.7512, 0.236], ["Br", "2i", 0.1479, 0.8041, 0.6485], ["Br", "2i", 0.3623, 0.2496, 0.5374], ["Br", "2i", 0.4671, 0.2608, 0.0601]]}}, "values": {"formation_energy_eV_per_atom": -1.156, "energy_above_hull_meV_per_atom": 33, "band_gap_eV": 0.0, "states_at_fermi_level_per_eV_per_atom": 0.16, "unenhanced_sommerfeld_coefficient_mJ_per_K2_per_mol_of_atoms": 0.37, "density_g_per_cm3": 4.56, "volume_Å3_per_atom": 34.29, "magnetic_order": "antiferromagnetic", "kind_of_order_is_decided_in_this_method": false, "net_moment_μB_per_formula_unit": 0.0, "band_gap_with_spin_orbit_eV": 0.0, "states_at_fermi_level_with_spin_orbit_per_eV_per_atom": 0.16, "dimensions_of_bonding": 3, "is_polar": false, "nearest_neighbours_Å": {"Ag–Br": 2.62, "Np–Br": 2.77, "K–Br": 3.38}, "neighbours": {"K": "8 Br (6 at 3.38 to 3.46 and 2 at 4.01 Å)", "Ag": "5 Br at 2.62 to 3.03 Å", "Np": "6 Br (2 at 2.77 and 4 at 2.78 Å) [NpBr₆ octahedron]", "Br1 and Br2": "1 Np at 2.78 Å, 1 Ag at 2.85 to 3.03 Å and 1 K at 3.38 to 3.41 Å", "Br3": "1 Ag at 2.71 Å and 1 Np at 2.77 Å", "Br4": "2 Ag at 2.62 and 2.69 Å (84° apart), 1 Br at 3.13 Å and 2 K at 3.46 and 4.01 Å"}, "shortest_distances_of_other_pairs_Å": {"Ag–Ag": 3.56, "Ag–Np": 3.81}, "lowest_mixture_of_other_formulas": [{"formula": "Ag2NpBr6", "space_group": "R-3", "share_of_atoms": 0.375, "formation_energy_eV_per_atom": -1.106, "structure_is_from": "Alexandria"}, {"formula": "K2NpBr6", "space_group": "P2_1/c", "share_of_atoms": 0.375, "formation_energy_eV_per_atom": -1.846, "structure_is_from": "Alexandria"}, {"formula": "Ag2Br3", "space_group": "Cm", "share_of_atoms": 0.208, "formation_energy_eV_per_atom": -0.392, "structure_is_from": "Alexandria"}, {"formula": "Br2", "share_of_atoms": 0.042}], "energy_above_that_mixture_meV_per_atom": 33}, "notes_on_the_results": {"notes": ["The states at the Fermi level are averaged over about 0.1 eV. Its bands overlap so little that this average may be what gives it most of them, so they and the Sommerfeld coefficient are only rough.", "The crystal's relaxation moved far from the starting structure.", "Through its 5 Br, Ag shares edges with 1 Ag and 1 Np, and a corner with 1 Np. Through its 6 Br, Np shares edges with 2 Ag, and corners with 2 Ag. That count leaves out K.", "The magnetic order is undecided, since the lowest states are too close to rank with confidence.", "Occupations of the f shells' natural orbitals, out of 1 for each spin, with U = 1 eV on Np: Np, majority 1.00 × 3, 0.18, 0.17, 0.16, 0.00 and minority 0.10 × 2, 0.09, 0.03 × 3, 0.00. These 5f orbitals are found without spin–orbit coupling, which would mix them, so the real states are combinations of them.", "The electrons with a U may settle in several states, and this is the lowest that a search found in this cell.", "Any gap is under 0.05 eV, as the valence and conduction bands touch or nearly do. They are at most 0.02 eV apart.", "With spin–orbit coupling it has no gap, as the valence and conduction bands overlap by at least 0.03 eV.", "The crystal comes out as a metal with its U, which suits insulators: a U favours moments, and an order of charges or orbitals that would open a gap can be missed."]}, "run_times": {"relaxation_and_ground_state": ["The learned potential PET-OMat, first guess at the structure, which DFT may not use (12 atoms): 13 s on 4 vCPUs (AMD EPYC).", "r²SCAN+U single point, 3 runs (12 atoms): from 87 s (60 k-points, light settings) to 2.2 min (24 k-points, spin-polarised) on 4 vCPUs (Intel Xeon), summing to 5.5 min.", "r²SCAN+U single point, 27 runs (spin-polarised): from 28 s (12 atoms, 48 k-points, light settings) to 13 min (24 atoms, 128 k-points) on 16 vCPUs (Intel Xeon), summing to 49 min.", "r²SCAN+U search for the lowest filling of the orbitals, 2 runs (spin-polarised, light settings): 2.7 min (24 atoms, 4 k-points) and 5.5 min (12 atoms, 8 k-points) on 4 vCPUs (Intel Xeon).", "r²SCAN+U relaxation, unconverged (12 atoms, 100 k-points, spin-polarised, 30 steps): 35 min on 16 vCPUs (Intel Xeon).", "r²SCAN+U relaxation (12 atoms, 108 k-points, spin-polarised, 4 steps): 4.5 min on 16 vCPUs (Intel Xeon).", "r²SCAN+U single point with band energies, 3 runs (24 atoms, 128 k-points, spin-polarised): from 4.2 min (bands at 15 k-points) to 7.1 min (bands at 148 k-points) on 16 vCPUs (Intel Xeon), summing to 16 min.", "r²SCAN+U single point with density of states (24 atoms, 36 k-points, 288-point k-mesh for the density of states, spin-polarised): 2.9 min on 16 vCPUs (Intel Xeon).", "r²SCAN+U+SOC single point with density of states (24 atoms, 36 k-points, 288-point k-mesh for the density of states): 41 min on 16 vCPUs (Intel Xeon).", "r²SCAN+U+SOC single point with band energies (24 atoms, 36 k-points, bands at 11 k-points): 50 min on 16 vCPUs (Intel Xeon).", "Together these used 54 vCPU-hours."]}}